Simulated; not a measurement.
{"title": "Electromigration: the electrons' wind on Rh as it jumps into a vacancy of Rh2Si", "method": "Plane-wave PAW DFT, at 570 eV with a Fermi–Dirac smearing of 0.1 eV and no spin–orbit coupling, in a cell of 96 sites at the cold lattice. r²SCAN relaxed this named jump's ends, from shaken starts, and its path, by a nudged elastic band of five images that also tried three routes to the side, and searched its start and top for lower electronic states. Other routes through the crystal weren't searched here. On a spline through that band, and with no further relaxation, 11 images gave self-consistent Hamiltonians on 5×5×5 k-points, which the program projected on s, p and d orbitals on 2×2×2. The highest energy is that of a parabola through the top three. The wind is from our own script, and not from that program. It sets each Hamiltonian into the infinite crystal, solves for the scattered waves at the Fermi level (broadened by 0.06 eV) to all orders, fills them as a current would with one relaxation time for all, and sums their work on the atom and its yielding neighbours. Between images it interpolates the Hamiltonians by a cubic, and takes more points of that wherever the force peaks. PBEsol, RPBE and LAK take the same path, scaled to each one's own volume of the crystal, and start from the same spin state. This is a jump in the bulk, whereas atoms in a thin line mostly move along its boundaries and faces. LAK's energies aren't given.", "our tests": "From cells of 64 sites to ones of 108 or 125, r²SCAN's K changed by 1 to 11% for the own atoms of Al, Cu and Mo, by 9 µΩ·cm (over half of a value near zero) for Rh's, and by 40% for Ni in NiAl. From about 100 sites to twice as many, it changed by 7% for that jump and by 4% for one of Al in CuAl2. Twice as many images changed it by 2% or less for Mn in Cu and Nb in Al3Nb, by 3 and 12 µΩ·cm (17% and nearly all, of values near zero) for Ir in IrAl and Rh in RhSi, and by 6 to 48% for Co in Cu, Rh, Ir, W and Co2Si, whose electronic state seems to switch on the way. A band of 11 images changed it by at most 5% in five crooked jumps, and twice the broadening raised Mo's by 11%. On unrelaxed jumps in PBEsol, a rough second route through the program's own linear response gave the force at the top within about 15% in Cu and Al and 35% in Mo. The single relaxation time is untested, and matters most where electrons and holes nearly cancel.", "lab check": "This method missed its lab check. Against 14 firmly measured effective charges times resistivities, nearly all in noble or simple metals, the main method had the wrong sign in 1 (sodium, whose cold cell distorted), and erred by a factor of 1.7 on average, with a wrong sign counted as tenfold. Against 14 less certain ones it had the wrong sign in 4, and the factor was 3.3. In transition metals its sign was wrong in 3 of 4. Most measurements include the direct force, and laboratories differ severalfold. We found none for Ru, Mo, Rh, Ir, W or a compound.", "host": {"formula": "Rh2Si", "structure": "space group Pnma", "space group": "Pnma (62)", "a, b and c in r²SCAN, Å": [5.46, 3.926, 7.361]}, "jump": {"sites": "from the Rh site 4c (number 1) to the Rh site 4c (number 2)", "length, Å": 2.8, "in units of a, b and c": [-0.37, 0.0, 0.27], "its path, in r²SCAN": "With its copies this jump leads only among a few sites, so it carries no matter by itself."}, "result": {"about": "K is the current's work over the whole jump, divided by the jump's length, the charge e and the current density. It's negative where the atom is pushed along the electrons' flow, towards the anode, and K over the metal's resistivity is the wind's part of this jump's effective charge Z*. The field's direct force isn't in it. An element's measured Z* combines all the jumps that carry it through the crystal, and a solute's also has the flow of vacancies around it.", "the wind's coefficient K, in µΩ·cm, for a current along the jump": {"r²SCAN": -120, "PBEsol": -110, "RPBE": -119, "LAK": -133}, "K with the Fermi level 0.05 eV lower and higher, in r²SCAN": [-105, -120], "direction": "As calculated, with the current along the jump, the wind pushes it along the electrons' flow in each method, and their range is 19% of their mean. K's real sign may be the opposite, since this method often had the wrong sign against the few, uncertain measurements in transition metals.", "K for other currents, over the jump's length in their direction, in r²SCAN": {"along a": -119, "along c": -121}, "the size of its mean force at 10 MA/cm², in r²SCAN, eV/µm": 0.12, "the highest energy over the start, with no current, eV": {"r²SCAN": 1.33, "PBEsol": 1.57, "RPBE": 1.2}, "rates": {"about": "The common logarithm of (kT/h) exp(−E/kT), per second, for this jump once the vacancy is there, with the highest energy as E. The prefactor is assumed, so it may be a power of ten or two off. In our tests, larger cells changed such barriers by up to 7%, or by up to about 2.5 powers of ten at 105 °C.", "105 °C": {"r²SCAN": -4.8, "PBEsol": -8.0, "RPBE": -3.1}, "400 °C": {"r²SCAN": 3.2, "PBEsol": 1.4, "RPBE": 4.2}}, "the highest energy over the end, for the jump back, eV": {"r²SCAN": 1.37, "PBEsol": 1.54, "RPBE": 1.22}}, "along the path, in r²SCAN": {"the atom's progress along the jump at each image, Å": [0.13, 0.35, 0.58, 0.85, 1.14, 1.44, 1.75, 2.07, 2.37, 2.59, 2.74], "energy at each image, eV": [0.0, 0.12, 0.41, 0.8, 1.16, 1.33, 1.19, 0.73, 0.26, 0.03, -0.04], "K in each stretch between images, µΩ·cm": [7, -75, -220, -416, -474, -261, -55, 93, 185, 204], "its nearest atoms in r²SCAN, Å": {"at the start": ["2 Si at 2.40", "1 Si at 2.44", "1 Rh at 2.78", "2 Rh at 2.80", "2 Rh at 2.83"], "at the top": ["2 Si at 2.27", "1 Si at 2.34"]}, "the whole defect's resistivity, µΩ·cm per at.%": {"by our script, with Ziman's formula, along the jump": {"at the start": 31.5, "at the middle image": 76.5}, "at the start, as a mean over directions": {"by that formula": 34.9, "by the program's own solver, in r²SCAN": 36.8}}}, "series": ["The electrons' wind on the host atoms in conductors for wiring"], "structures, in r²SCAN": {"crystal": {"primitive vectors, Å": [[0.0, -3.9258, 0.0], [-5.4601, 0.0, 0.0], [0.0, 0.0, -7.3606]], "atoms, Å": ["Si -1.2209 -2.9444 -0.7803", "Si -4.2392 -0.9815 -6.5803", "Si -3.951 -2.9444 -2.9", "Si -1.5091 -0.9815 -4.4607", "Rh -5.319 -0.9815 -1.4412", "Rh -0.1411 -2.9444 -5.9194", "Rh -2.5889 -0.9815 -2.2391", "Rh -2.8712 -2.9444 -5.1215", "Rh -3.5961 -2.9444 -0.5171", "Rh -1.864 -0.9815 -6.8435", "Rh -0.866 -2.9444 -3.1632", "Rh -4.5941 -0.9815 -4.1974"], "supercell, in primitive vectors": [[0, -2, 0], [-2, -1, -1], [2, 1, -1]]}, "the jump's two sites, Å": [[-5.319, -0.9815, -1.4412], [-7.3242, -0.9815, 0.5171]], "the atom and its nearest at the start, from its first site": ["Rh -0.063 0 0.124", "Si -1.44 -1.89 0.679", "Si -1.44 1.89 0.679", "Si 1.156 0 2.238", "Rh -2.702 0 -0.742", "Rh 1.754 -1.972 0.917", "Rh 1.754 1.972 0.917", "Rh -1 -1.953 -1.702", "Rh -0.999 1.953 -1.702", "Si 1.372 -1.966 -1.454", "Si 1.374 1.965 -1.455", "Rh 2.739 0 -0.798", "Rh 0.723 0 -2.731", "Rh -0.307 -1.879 2.812", "Rh -0.307 1.879 2.812", "Si -1.66 0 -2.999", "Rh -0.016 -3.909 0.011", "Rh -0.015 3.909 0.011", "Rh 3.496 0 1.952", "Rh -3.772 -1.947 0.933", "Rh -3.772 1.948 0.933"], "the atom and its nearest at the top, from its first site": ["Rh -0.903 0 1.192", "Si -1.329 -2.164 0.64", "Si -1.329 2.164 0.64", "Si 1.126 0 2.357", "Rh -0.296 2.029 2.966", "Rh -0.295 -2.029 2.966", "Rh -2.753 0 -0.896", "Rh 1.531 -1.903 0.897", "Rh 1.531 1.903 0.898", "Si -1.668 0 4.312", "Rh -3.657 -1.905 0.945", "Rh -3.657 1.905 0.945", "Rh -0.912 -1.963 -1.68", "Rh -0.912 1.963 -1.68", "Si -4.298 0 2.237", "Rh -2.967 -1.883 3.642", "Rh -2.967 1.884 3.642", "Rh 0.662 0 4.657", "Si 1.439 -1.964 -1.505", "Si 1.439 1.964 -1.505"]}, "run_times": ["r²SCAN relaxation of the perfect crystal (12 atoms): 43 s on 8 vCPUs (AMD EPYC).", "r²SCAN relaxations and nudged elastic band in the DFT code (95 atoms): 3,522 s on 16 vCPUs (AMD EPYC).", "r²SCAN single points along a jump, with their models in local orbitals, in the DFT code (95 atoms): 2,424 s on 32 vCPUs (AMD EPYC).", "PBEsol stresses of the perfect crystal, for its volume, in the DFT code (12 atoms): 81 s on 8 vCPUs (AMD EPYC).", "PBEsol single points along a jump, with their models in local orbitals, in the DFT code (95 atoms): 4,050 s on 32 vCPUs (AMD EPYC 9755).", "RPBE stresses of the perfect crystal, for its volume, in the DFT code (12 atoms): 82 s on 8 vCPUs (AMD EPYC).", "RPBE single points along a jump, with their models in local orbitals, in the DFT code (95 atoms): 3,465 s on 32 vCPUs (AMD EPYC 9755).", "LAK stresses of the perfect crystal, for its volume, in the DFT code (12 atoms): 103 s on 8 vCPUs (AMD EPYC).", "LAK single points along a jump, with their models in local orbitals, in the DFT code (95 atoms): 3,090 s on 32 vCPUs (Intel Xeon).", "r²SCAN residual resistivity in the DFT code (95 atoms): 400 s on 16 vCPUs (AMD EPYC)."]}